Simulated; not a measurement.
{"formula": "Rb3As2Br9", "space_group": "P-3m1", "property": "Bader charges", "method": {"name": "r²SCAN+rVV10, with Bader's analysis of the density", "program": "our DFT code", "known_error": "In our tests on over 100 crystals, our DFT code's and VASP's mean charges of an element differed by 0.01 e in the median, and by about 0.3 e at most, in perchlorates, where our DFT code's match a calculation with all the electrons."}, "notes": ["Sites are numbered by element in the order of the structure's list, and are given only where an element's atoms differ by 0.05 e or more.", "A Bader charge is not an oxidation state: in a salt it's usually smaller, and in an alloy it also counts how the atoms share the space.", "Our own script averages the atoms' charges, and gives any maximum of the density on a bond between two like atoms of a non-metal or metalloid to those atoms.", "The remaining notes are on the crystal's structure and ground state.", "The gap of a halide in r²SCAN+rVV10 is typically 25 to 35% too narrow, by our tests."], "values": {"mean_charges_e": {"Rb": 0.87, "As": 1.04, "Br": -0.52}, "charges_of_unlike_sites_e": {"Br1": -0.59, "Br2": -0.49}, "mean_basin_volumes_Å3": {"Rb": 29.5, "As": 15.6, "Br": 36.8}}, "structure": {"cell": {"a": 7.51, "c": 9.24}, "sites": [["Rb", "1a", 0, 0, 0], ["Rb", "2d", "1/3", "2/3", 0.3224], ["As", "2d", "1/3", "2/3", 0.8095], ["Br", "3e", 0.5, 0, 0], ["Br", "6i", 0.171, 0.829, 0.6646]], "relaxed_in": "r²SCAN+rVV10", "starting_structure": "a calculated one, made by putting other elements into a structure from the Materials Project or the Crystallography Open Database and relaxing it with the learned potential PET-OMat"}, "ground_state": {"method": "r²SCAN+rVV10", "program": "our DFT code", "energy_above_hull_meV_per_atom": 0, "magnetic_order": "none"}, "run_times": {"this_property": ["Our DFT code, r²SCAN+rVV10 single point with Bader charges (14 atoms, 100 k-points): 48 s on 4 vCPUs (Intel Xeon)."]}}